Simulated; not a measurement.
{"film": "amorphous TiSi₂O₆", "guest": "Al", "charge": "+3", "method": "Plane-wave PAW DFT in our DFT code, at Γ, in fixed periodic cells with one added atom of the guest. Many starts were proposed by a learned potential, and r²SCAN found every structure here, with a cutoff of 330 eV, coarse grids and a held total spin. Energies are single points at those structures, with a free spin and the program's search for lower electronic states, in r²SCAN, r²SCAN+rVV10 and PBEsol at 570 eV, and in HSE06 and DD-PBE0 at 510 eV. (The cutoffs are smooth, and the program's warnings quote their upper ends, 10% higher.) Another method may prefer another site, spin or path than r²SCAN's. DD-PBE0 is PBE0 with 1/ε∞ of exact exchange, here 0.37. A full shell with a wide gap was tested for a magnetic state only in r²SCAN. There is no spin–orbit coupling, and no thermal or zero-point term. A cell's highest filled and lowest empty Kohn–Sham levels are given where they lie at the guest, shifted for its images, which can put them outside the gap.", "cells": "The film is modelled by 5 periodic cells, with no surface, which were chosen from 8 for a low energy and a wide gap. They were quenched from the melt, with springs to keep hot anions from pairing: 3 by the learned potential NEP89, under 1 GPa, at a median of about 10 K/ps and 2 by the learned potential PET-MAD-S 1.6 at a median of about 300 K/ps. The learned potential PET-MAD-S 1.6 then annealed each briefly and kept whichever of 210 or more local disturbances lowered it, and r²SCAN+rVV10 relaxed it to zero stress. This record uses 2 of them.", "check_against_measurements": "This film and charge haven't been checked. In the method's main check, which it missed, singly charged ions' barriers in SiO₂ and As₂Se₃ were about a quarter too low. Six looser comparisons were from 56% too low to 31% too high, and four disputed or doubtful measurements were missed by factors of 2 to 9.", "known_errors": "Cells' barriers scatter by a median 21% of their mean. A missed chain leaves a barrier too high, and a missed site too low. Searched twice as hard from another seed, 11 barriers under 2.8 eV moved by a mean of 7% (37% at worst). Higher ones are usually too high: 11 moved by a mean of 12% (39% at worst), mostly downwards. The RPA, at r²SCAN's structures, differed from 113 full shells' barriers by a mean of 4%, and VASP's r²SCAN from 14 barriers by 1%. In cells four times as large, 9 barriers at charge +1 moved by a mean of 1.4%, and 3 other saddles weren't found again. Real films have rarer and deeper traps, and other defects, than a few small cells do.", "film_alone": {"atoms_in_a_cell": {"O": 72, "Si": 24, "Ti": 12}, "density_g_per_cm3": 2.47, "r²SCAN_permittivity_at_Γ_as_a_median_of_three_cells": {"static": 5.7, "optical": 2.7}, "gap_at_Γ_eV": {"r²SCAN": 3.78, "r²SCAN+rVV10": 3.78, "PBEsol": 3.38, "HSE06": 5.08, "DD-PBE0": 7.1}}, "definitions": "A cell's barrier is the highest top on the lowest chain of hops found that takes the guest from its lowest site to a site at least 10 Å away, and counts from the lowest site. The search, in r²SCAN, pulled the guest from the low sites in many directions, ran elastic bands between some of them, converged the saddles that mattered, and relaxed to both sides of each. The other methods were run only at the first site and r²SCAN's one or two highest tops, so they can miss their own highest. It's that atom's own barrier, with no field and no other defect. The charge is the whole cell's, and the barrier has no correction for its images. The film's strain energy is that of its atoms as they stand, with the guest taken away, over the untouched film. Its lasting change compares the last site with the first, each emptied and relaxed. Two of the film's atoms count as bonded up to 0.33 Å over their covalent radii's sum, unless both are Si, Ge, B or P and they share two or more N, O or C neighbours. A bond is listed as broken or made only if their distance also changes by over 0.5 Å, and a metal's contacts with metals, Si or Ge aren't listed.", "this_charge's_mean_energy_over_the_stablest_at_mid-gap_eV": {"r²SCAN": 0.0, "HSE06": 0.0}, "mean_barrier_eV": {"PBEsol": 2.36, "HSE06": 2.67, "DD-PBE0": 2.83}, "methods_spread_percent_of_r²SCAN's": 18, "methods_agree_on_the_cells'_order": true, "rates": {"about": "log₁₀ of the rate a second of such a move, from each method's mean barrier, with an assumed prefactor of 10¹³ a second, no field, and the film and the charge unchanged. An error of 0.2 eV is 1.5 powers of ten at 400 °C.", "100 °C": {"r²SCAN": -22.7, "r²SCAN+rVV10": -22.7, "PBEsol": -18.9, "HSE06": -23.1, "DD-PBE0": -25.2, "r²SCAN's_slowest_and_fastest_cells": [-29.8, -15.5]}, "400 °C": {"r²SCAN": -6.8, "r²SCAN+rVV10": -6.8, "PBEsol": -4.7, "HSE06": -7.0, "DD-PBE0": -8.2, "r²SCAN's_slowest_and_fastest_cells": [-10.7, -2.8]}}, "by_cell": {"cell 1": {"search": "6 paths that a learned potential proposed, 394 pulls (8 of them drawing together atoms of the film that had lost a bond) and 13 bands met 181 sites and 41 converged saddles, in 14,162 force calls, of which the last 7,615 gained little or nothing.", "barrier_eV": {"r²SCAN+rVV10": 3.18, "PBEsol": 2.9, "HSE06": 3.3, "DD-PBE0": 3.47}, "r²SCAN": {"lowest_site": {"film's_bonds_changed": {"broken": {"Si–O": 1, "Ti–O": 2}, "made": {"Ti–O": 3}}, "neighbours_Å": "O 1.78, O 1.86, O 1.88, O 1.92, O 1.98, O 2.12", "guest's_Bader_charge_e": 2.62, "cell's_moment_μB": 0, "film's_strain_energy_eV": 5.89, "atoms_within_3.6_Å_of_the_guest_xyz": "O -1.77 -0.19 0.08; O 0.28 -0.57 1.75; O 0.05 0.75 -1.73; O 0.30 -1.83 -0.52; O 0.15 1.90 0.52; O 2.12 -0.02 -0.02; Ti 1.99 -1.87 0.29; Ti -0.11 2.71 -1.24; Ti -3.01 0.17 1.22; Ti -0.05 0.17 3.28; Si 0.77 2.74 1.79; Ti -0.87 -2.89 -1.54; Si 0.06 0.98 -3.35; O -1.87 2.71 -1.19; Si 3.38 0.71 -0.85"}, "highest_top": {"distance_from_the_lowest_site_Å": 5.4, "film's_bonds_changed_since_then": {"broken": {"Si–O": 1, "Ti–O": 3}, "made": {"Si–O": 1, "Ti–O": 3}}, "neighbours_Å": "O 1.69, O 1.84, O 1.91, O 1.98, O 2.43", "guest's_Bader_charge_e": 2.58, "cell's_moment_μB": 0, "film's_strain_energy_eV": 7.37, "atoms_within_3.6_Å_of_the_guest_xyz": "O 0.25 0.40 -1.62; O 1.58 0.06 0.94; O -0.69 0.82 1.58; O -1.93 -0.43 0.04; O 1.25 -2.08 -0.08; Si -2.20 1.02 0.92; Si 2.51 -0.95 -0.01; Ti 0.52 -0.05 2.78; Si 1.58 0.16 -2.51; O -2.07 2.19 -0.15; O 0.44 -1.92 2.40; O 2.75 -0.29 -1.44; O 0.68 3.06 -0.23; Si -3.03 -1.13 -1.07; Si 1.03 -3.02 1.28; O -2.20 -1.39 -2.42"}, "hops": [{"top_eV": 1.57, "neighbours_at_the_top_Å": "O 1.72, O 1.79, O 1.80, O 1.82", "next_site_eV": 0.89, "neighbours_there_Å": "O 1.72, O 1.79, O 1.80, O 1.82", "guest_moves_Å": 2.2, "film's_largest_move_Å": 1.9, "lesser_sites_passed": 1}, {"top_eV": 1.84, "neighbours_at_the_top_Å": "O 1.66, O 1.76, O 1.78", "next_site_eV": 1.12, "neighbours_there_Å": "O 1.75, O 1.79, O 1.82, O 1.85", "guest_moves_Å": 2.0, "film's_largest_move_Å": 1.2, "lesser_sites_passed": 2}, {"top_eV": 1.98, "neighbours_at_the_top_Å": "O 1.83, O 1.84, O 1.85, O 1.87, O 2.23", "next_site_eV": 0.39, "neighbours_there_Å": "O 1.69, O 1.76, O 1.84, O 1.86", "guest_moves_Å": 2.9, "film's_largest_move_Å": 1.5, "lesser_sites_passed": 2}, {"neighbours_at_the_top_Å": "O 1.69, O 1.84, O 1.91, O 1.98, O 2.43", "next_site_eV": 1.03, "neighbours_there_Å": "O 1.74, O 1.74, O 1.86, O 1.90", "guest_moves_Å": 5.4, "film's_largest_move_Å": 2.1, "lesser_sites_passed": 8}, {"top_eV": 3.15, "neighbours_at_the_top_Å": "O 1.71, O 1.80, O 1.83, O 1.99", "next_site_eV": 0.13, "neighbours_there_Å": "O 1.73, O 1.82, O 1.89, O 1.93, O 2.00", "guest_moves_Å": 1.3, "film's_largest_move_Å": 1.9, "lesser_sites_passed": 1}, {"top_eV": 1.53, "neighbours_at_the_top_Å": "O 1.65, O 1.74, O 1.75, O 2.46", "next_site_eV": 1.14, "neighbours_there_Å": "O 1.66, O 1.74, O 1.79, O 1.86", "guest_moves_Å": 1.4, "film's_largest_move_Å": 0.7}], "film's_bonds_changed_at_the_end": {"broken": {"Si–O": 1, "Ti–O": 3}, "made": {"Si–O": 1, "Ti–O": 5}}, "lasting_change_in_the_film_eV": -1.47}}, "cell 2": {"search": "11 paths that a learned potential proposed, 616 pulls and 17 bands met 331 sites and 82 converged saddles, in 25,708 force calls, of which the last 3,908 gained little or nothing. It had gone on from a lower site that was found after it first ended.", "barrier_eV": {"r²SCAN": 2.11, "r²SCAN+rVV10": 2.1, "PBEsol": 1.83, "HSE06": 2.04, "DD-PBE0": 2.19}, "r²SCAN": {"lowest_site": {"film's_bonds_changed": {"broken": {"Ti–O": 3}, "made": {"Ti–O": 5}}, "neighbours_Å": "O 1.67, O 1.69, O 1.74", "guest's_Bader_charge_e": 2.6, "cell's_moment_μB": 0, "film's_strain_energy_eV": 8.08, "atoms_within_3.6_Å_of_the_guest_xyz": "O -0.81 -1.46 -0.16; O 1.43 0.04 0.91; O -0.62 1.38 -0.87; Si 2.38 0.71 2.02; Si -1.08 -3.04 -0.22; Si -0.43 2.96 -1.28; O -1.91 -0.56 -2.66; Ti -2.49 1.07 -2.16; O -3.38 0.63 -0.67"}, "highest_top": {"distance_from_the_lowest_site_Å": 7.6, "film's_bonds_changed_since_then": {"broken": {"Ti–O": 5}, "made": {"Ti–O": 3}}, "neighbours_Å": "O 1.77, O 1.81, O 1.83, O 1.92", "guest's_Bader_charge_e": 2.58, "cell's_moment_μB": 0, "film's_strain_energy_eV": 5.66, "atoms_within_3.6_Å_of_the_guest_xyz": "O -1.05 -0.54 -1.32; O 0.17 -1.50 1.00; O -0.23 1.72 -0.56; O 1.89 -0.33 -0.16; O -1.82 1.25 1.31; Si 1.83 -1.47 1.11; Ti -1.59 1.18 -1.86; Ti -0.77 2.75 0.98; Si 2.65 -0.25 -1.69; O 1.93 1.05 -2.31; Ti -1.27 -2.41 -1.88; O -1.90 -2.75 -0.18; O 2.24 -0.72 2.42; O 0.53 2.61 2.13"}, "hops": [{"top_eV": 1.1, "neighbours_at_the_top_Å": "O 1.71, O 1.78, O 1.78", "next_site_eV": 0.25, "neighbours_there_Å": "O 1.71, O 1.79, O 1.84, O 1.94", "guest_moves_Å": 0.4, "film's_largest_move_Å": 1.7}, {"top_eV": 2.1, "neighbours_at_the_top_Å": "O 1.77, O 1.81, O 1.82, O 2.39", "next_site_eV": 0.16, "neighbours_there_Å": "O 1.71, O 1.77, O 1.84, O 1.85", "guest_moves_Å": 2.4, "film's_largest_move_Å": 1.7, "lesser_sites_passed": 2}, {"top_eV": 1.3, "neighbours_at_the_top_Å": "O 1.72, O 1.74, O 1.75", "next_site_eV": 0.54, "neighbours_there_Å": "O 1.77, O 1.88, O 1.89, O 1.94, O 1.95", "guest_moves_Å": 2.7, "film's_largest_move_Å": 2.0, "lesser_sites_passed": 4}, {"top_eV": 1.72, "top_is": "the highest point of a pull or a band, as no saddle converged", "neighbours_at_the_top_Å": "O 1.71, O 1.79, O 1.81, O 1.83", "next_site_eV": 0.69, "neighbours_there_Å": "O 1.76, O 1.78, O 1.81, O 1.81", "guest_moves_Å": 1.7, "film's_largest_move_Å": 1.4, "lesser_sites_passed": 3}, {"top_eV": 2.11, "neighbours_at_the_top_Å": "O 1.77, O 1.81, O 1.83, O 1.92", "next_site_eV": 0.89, "neighbours_there_Å": "O 1.75, O 1.85, O 1.86, O 1.90, O 1.95", "guest_moves_Å": 3.7, "film's_largest_move_Å": 1.7, "lesser_sites_passed": 10}, {"top_eV": 2.08, "neighbours_at_the_top_Å": "O 1.70, O 1.74, O 1.75", "next_site_eV": 0.78, "neighbours_there_Å": "O 1.72, O 1.76, O 1.79, O 1.83", "guest_moves_Å": 2.3, "film's_largest_move_Å": 1.7, "lesser_sites_passed": 7}], "film's_bonds_changed_at_the_end": {"broken": {"Ti–O": 5}, "made": {"Ti–O": 5}}, "lasting_change_in_the_film_eV": -0.76}}}, "run_times": ["further relaxations at one charge, in r²SCAN at the searches' cutoff, in our DFT code, 2 runs (109 atoms): 1,710 to 1,984 s each on 8 vCPUs (AMD EPYC).", "a stretch of the search for hops, in r²SCAN at the searches' cutoff, in our DFT code, 9 runs (109 atoms): 3 to 7,630 s each on 8 vCPUs (AMD EPYC).", "searches for saddles and their ends with a learned potential, and not DFT, 6 runs (109 atoms): 509 to 759 s each on one shared H100.", "saddles from proposed paths, in r²SCAN at the searches' cutoff, in our DFT code, 2 runs (109 atoms): 3,084 to 3,395 s each on 8 vCPUs (AMD EPYC).", "a stretch of the search for hops, in r²SCAN at the searches' cutoff, in our DFT code (109 atoms): 1,986 s on 16 vCPUs (AMD EPYC).", "bands that could complete a lower chain, in r²SCAN at the searches' cutoff, in our DFT code, 2 runs (109 atoms): 32 to 49 s each on one H100.", "single points in r²SCAN, with the search for lower states, in our DFT code, 8 runs (108 to 109 atoms): 70 to 766 s each on 8 vCPUs (AMD EPYC, AMD EPYC 9755, Intel Xeon).", "single points in r²SCAN, then r²SCAN+rVV10, then PBEsol, with the search for lower states, in our DFT code, 6 runs (109 atoms): 122 to 295 s each on 8 vCPUs (AMD EPYC, AMD EPYC 9755, Intel Xeon).", "single points in HSE06, then DD-PBE0, with the search for lower states, in our DFT code, 5 runs (109 atoms): 16 to 36 s each on one H100.", "single points in HSE06, then DD-PBE0, with the search for lower states, in our DFT code (109 atoms): 150 s on 16 vCPUs (AMD EPYC).", "relaxations of the film with the guest taken out, in r²SCAN at the searches' cutoff, in our DFT code, 3 runs (108 atoms): 459 to 677 s each on 4 vCPUs (AMD EPYC 9755, Intel Xeon).", "a stretch of the search for hops, in r²SCAN at the searches' cutoff, in our DFT code, 3 runs (109 atoms): 466 to 1,172 s each on one H100.", "saddles from proposed paths, in r²SCAN at the searches' cutoff, in our DFT code (109 atoms): 144 s on one H100."]}